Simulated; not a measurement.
{"formula": "EuRuCdH6", "space_group": "F-43m", "property": "effective masses", "method": {"name": "r²SCAN without spin–orbit coupling or phonons, as the bare bands' conductivity masses, averaged over each edge's carriers at 300 K", "program": "The DFT code and BoltzTraP2 26.3.1", "known_error": "We have no test on magnets or on bands as narrow as its holes', whose masses depend strongly on the functional, and whose real carriers often hop as small polarons."}, "notes": ["The distance to the next band is the least at one k-point, among the states within 0.1 eV of the edge.", "A density-of-states mass is that of one band with both spins which would hold as many carriers.", "Spin–orbit coupling on its heavy atoms can change the masses markedly.", "The moments are held in their order, which a real crystal may have lost at 300 K. Another order, even of nearly the same energy, can halve or double a heavy mass.", "Values are capped at 50 mₑ. A heavier mass is only rough, and the interpolation's noise can make it far too light.", "r²SCAN puts europium's filled 4f states too high, so the holes here may be theirs where a real crystal's aren't.", "The remaining notes are on the crystal's structure and ground state.", "r²SCAN can make the volume of a compound of divalent Eu 5% too small.", "r²SCAN puts europium's filled 4f states too high, so the real gap may be much wider than r²SCAN's.", "r²SCAN can choose the wrong magnetic order, or give one to a crystal that really has none."], "caution": "Some of these results are doubtful; see the notes after them.", "structure": {"cell": {"a": 7.126}, "sites": [["Eu", "4a", 0, 0, 0], ["Ru", "4c", 0.25, 0.25, 0.25], ["Cd", "4b", 0.5, 0.5, 0.5], ["H", "24g", 0.0114, 0.25, 0.25]], "relaxed_in": "r²SCAN", "starting_structure": "a calculated one, made by putting other elements into a structure from the Materials Project or the Crystallography Open Database and relaxing it with the learned potential PET-OMat"}, "values": {"electron_mass_mₑ": 0.66, "electron_density_of_states_mass_mₑ": 0.82, "effective_density_of_conduction_states_at_300_K_per_cm3": 1.9e+19, "conduction_bottom_at": "X", "distance_to_the_next_conduction_band_of_its_spin_eV": 1.08, "distance_to_the_conduction_bottom_of_the_other_spin_eV": 0.15, "hole_mass_mₑ": "over 50", "hole_density_of_states_mass_mₑ": 50, "effective_density_of_valence_states_at_300_K_per_cm3": 8.8e+21, "valence_top_at": "L", "distance_to_the_next_valence_band_of_its_spin_eV": 0.0, "distance_to_the_valence_top_of_the_other_spin_eV": 2.54}, "ground_state": {"method": "r²SCAN", "program": "dft", "energy_above_hull_meV_per_atom": 0, "magnetic_order": "ferromagnetic", "kind_of_order_is_decided_in_this_method": false}, "notes_on_the_results": {"notes": ["Holes, whose edge lies at L: 56 mₑ in all directions. Their density-of-states mass, that of one band with both spins which would hold as many carriers as all their valleys do, is 49.8 mₑ. At the edge's own wavevector, the next band of its spin lies 0.06 eV lower. Among the states within 0.1 eV of the edge, that vertical distance falls to zero. The other spin's edge lies about 2.54 eV lower.", "The gap of these bands, 0.28 eV, is well under HSE06's, 1.74, so their edges may be other states than the real ones, or have other shapes.", "The remaining notes are on the crystal's structure and ground state.", "The magnetic order is undecided, since the lowest states are too close to rank with confidence.", "The gap depends on the order: in r²SCAN and on the same k-points, another state, with opposed spins and no net moment, has a gap that is 0.09 eV wider."]}, "run_times": {"this_property": ["r²SCAN single point with band energies, 3 runs (9 atoms, 8×8×8 k-mesh, spin-polarised): from 17 s (bands at 1 k-point) to 27 s (bands at 54 k-points) on 4 vCPUs (Intel Xeon), summing to 67 s.", "r²SCAN single point with band energies, 3 runs (9 atoms, 8×8×8 k-mesh, spin-polarised): from 17 s (bands at 115 k-points) to 26 s (bands at 320 k-points) on 16 vCPUs (Intel Xeon), summing to 61 s.", "BoltzTraP2, band interpolation and Boltzmann transport (9 atoms, 9 bands, 158 irreducible k-points): 11 s on 4 vCPUs (AMD EPYC).", "Together these used 21 vCPU-minutes."]}}